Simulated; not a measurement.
{"formula": "LiSr2CuN2", "space_group": "P4_2/mnm", "property": "effective masses", "method": {"name": "r²SCAN without spin–orbit coupling or phonons, as the bare bands' conductivity masses, averaged over each edge's carriers at 300 K", "program": "The DFT code and BoltzTraP2 26.3.1"}, "notes": ["A carrier's mass is the harmonic mean over directions.", "The distance to the next band is the least at one k-point, among the states within 0.1 eV of the edge."], "caution": "Some of these results are doubtful; see the notes after them.", "values": {"electron_mass_mₑ": 0.54, "electron_masses_by_direction_mₑ": {"in the ab plane": 0.42, "along c": 1.1}, "electron_density_of_states_mass_mₑ": 0.68, "effective_density_of_conduction_states_at_300_K_per_cm3": 1.4e+19, "conduction_bottom_at": "Γ", "distance_to_the_next_conduction_band_eV": 0.38, "hole_mass_mₑ": 1.8, "hole_masses_by_direction_mₑ": {"in the ab plane": 2.5, "along c": 1.1}, "hole_density_of_states_mass_mₑ": 1.8, "effective_density_of_valence_states_at_300_K_per_cm3": 6e+19, "valence_top_at": "Γ", "distance_to_the_next_valence_band_eV": 0.22}, "structure": {"cell": {"a": 5.406, "c": 7.245}, "sites": [["Li", "2a", 0, 0, 0], ["Sr", "4d", 0, 0.5, 0.25], ["Cu", "2b", 0, 0, 0.5], ["N", "4f", 0.2551, 0.2551, 0]], "relaxed_in": "r²SCAN", "starting_structure": "a calculated one, made by putting other elements into a structure from the Materials Project or the Crystallography Open Database and relaxing it with the learned potential PET-OMat"}, "ground_state": {"method": "r²SCAN", "program": "dft", "energy_above_hull_meV_per_atom": 0, "magnetic_order": "none"}, "notes_on_the_results": {"notes": ["The gap of these bands, 0.54 eV, is well under HSE06's with spin–orbit coupling, 1.32, so their edges may be other states than the real ones, or have other shapes.", "The remaining notes are on the crystal's structure and ground state.", "At its size, the gap in r²SCAN is typically 20 to 40% too narrow, by our tests, and can be under half the real one."], "on_the_method": {"known_error": "These bands' gap is far from HSE06's, which our tests don't cover, and a light band's mass can then be off by a factor of two or more."}}, "run_times": {"this_property": ["r²SCAN single point with band energies, 2 runs (12 atoms, 96 k-points): 12 s (bands at 32 k-points) and 19 s (bands at 39 k-points) on 4 vCPUs (Intel Xeon).", "r²SCAN single point with band energies, 4 runs (12 atoms, 96 k-points): from 4 s (bands at 85 k-points) to 11 s (bands at 320 k-points) on 16 vCPUs, summing to 26 s.", "BoltzTraP2, band interpolation and Boltzmann transport (12 atoms, 5 bands, 281 irreducible k-points): 8 s on 4 vCPUs (Intel Xeon).", "Together these used 9.5 vCPU-minutes."]}}